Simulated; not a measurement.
{"formula": "Hf2CoCuGe2", "space_group": "P3m1", "property": "band gap", "method": {"name": "HSE06, without phonons or spin–orbit coupling, but for the values that name the coupling", "program": "dft", "known_error": "In our tests HSE06 closed several narrow gaps, of up to 0.3 eV, and an optical one of 0.75 eV. A zero can also be false where the real crystal has a lower symmetry."}, "notes": ["The remaining notes are on the crystal's structure and ground state.", "r²SCAN puts the magnetic metals Cr, Fe and Co too low in energy beside many of their compounds, so one that has been made can seem unstable, most of all where that element is among its competing phases."], "values": {"band_gap_eV": 0.0, "band_gap_with_spin_orbit_eV": 0.0}, "structure": {"cell": {"a": 4.09, "c": 6.483}, "sites": [["Hf", "1a", 0, 0, 0], ["Hf", "1a", 0, 0, 0.4819], ["Co", "1b", "1/3", "2/3", 0.1553], ["Cu", "1c", "2/3", "1/3", 0.6715], ["Ge", "1b", "1/3", "2/3", 0.7639], ["Ge", "1c", "2/3", "1/3", 0.2512]], "relaxed_in": "r²SCAN", "starting_structure": "a calculated one, made by putting other elements into a structure from the Materials Project or the Crystallography Open Database and relaxing it with the learned potential PET-OMat"}, "ground_state": {"method": "r²SCAN", "program": "dft", "energy_above_hull_meV_per_atom": 13, "band_gap_eV": 0.0, "band_gap_with_spin_orbit_eV": 0.0, "magnetic_order": "none"}, "notes_on_the_results": {"notes": ["The valence and conduction bands overlap, by at least 0.09 eV.", "When HSE06 is made self-consistent with spin–orbit coupling, any gap is still under 0.05 eV."]}, "run_times": {"this_property": ["HSE06 single point with band energies (6 atoms, 240 k-points, bands at 2 k-points): 48 s on 16 vCPUs (AMD EPYC).", "HSE06+SOC single point (6 atoms, 240 k-points): 2.7 min on 16 vCPUs (AMD EPYC).", "Together these used 56 vCPU-minutes."]}}